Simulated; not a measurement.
{"formula": "Co(BF4)F", "space_group": "C2/c", "property": "infrared spectrum", "method": {"name": "r²SCAN+U (U = 2.3 eV on Co), from the harmonic vibrations at Γ and the Born charges, with those charges from Berry phases, and with the electronic permittivity in HSE06", "program": "dft", "known_error": "In our tests of r²SCAN on 200 measured infrared and Raman lines of 41 crystals, half of the frequencies were within 1.6% and nine in ten within 7%, soft ones worst, but no intensity was compared with a measurement; none of those tests was on a magnet."}, "notes": ["In our tests HSE06's electronic permittivity was 5% below the measured one in MnO, and 7 to 25% below PBEsol+U's in four oxides.", "By symmetry, the optical modes are 8Ag + 10Bg, seen in Raman spectra alone; and 10Au + 11Bu, seen in infrared spectra alone.", "Only a few kinds of bond are examined in naming a mode's motion, so it may also stretch others.", "The lines are at their harmonic, transverse frequencies. Stability away from Γ wasn't calculated. Intensities are areas, averaged over directions and for a mole of the formula as it's written. A relative one has the largest as 100, and is null where symmetry forbids the line. Brackets give the direction of the field that is absorbed. Only the main shares of the kinetic energy are given.", "The remaining notes are on the crystal's structure and ground state.", "In our tests on five chlorides and bromides, the gap in r²SCAN with a U was up to 1.5 eV too narrow. We have tested no fluoride, whose gap may be several eV too narrow.", "r²SCAN+U can choose the wrong magnetic order, or give one to a crystal that really has none."], "caution": "Some of these results are doubtful; see the notes after them.", "structure": {"cell": {"a": 6.788, "b": 8.25, "c": 7.151, "beta": 116.93}, "sites": [["Co", "4a", 0, 0, 0], ["B", "4e", 0, 0.3279, 0.25], ["F", "4e", 0, 0.9159, 0.25], ["F", "8f", 0.0903, 0.2302, 0.1478], ["F", "8f", 0.1658, 0.4259, 0.3982]], "relaxed_in": "r²SCAN+U (U = 2.3 eV on Co)", "starting_structure": "a guess, made by putting other elements into another crystal's structure, and relaxing or resizing it with learned potentials"}, "values": {"infrared_active_lines": 21, "strongest_line_cm-1": 1022, "its_intensity_km_per_mol": 792, "total_intensity_km_per_mol": 2749, "highest_polar_longitudinal_frequency_cm-1": 1150, "lines": [{"frequency_cm-1": 32, "symmetry": "Bg", "relative_intensity": null, "raman_active": true, "kinetic_energy": "F 98%", "motion": "turns BF₄ groups"}, {"frequency_cm-1": 65, "symmetry": "Bg", "relative_intensity": null, "raman_active": true, "kinetic_energy": "F 91%", "motion": "shifts BF₄ groups"}, {"frequency_cm-1": 82, "symmetry": "Au (∥ b)", "relative_intensity": 0, "raman_active": false, "kinetic_energy": "F 69%, Co 31%", "motion": "turns BF₄ groups"}, {"frequency_cm-1": 85, "symmetry": "Bu (⊥ b)", "relative_intensity": 0, "raman_active": false, "kinetic_energy": "F 86%", "motion": "turns BF₄ groups"}, {"frequency_cm-1": 109, "symmetry": "Ag", "relative_intensity": null, "raman_active": true, "kinetic_energy": "F 94%", "motion": "shifts BF₄ groups"}, {"frequency_cm-1": 128, "symmetry": "Bu (⊥ b)", "relative_intensity": 0, "raman_active": false, "kinetic_energy": "F 50%, Co 47%"}, {"frequency_cm-1": 137, "symmetry": "Bu (⊥ b)", "relative_intensity": 2, "raman_active": false, "kinetic_energy": "F 61%, Co 38%"}, {"frequency_cm-1": 150, "symmetry": "Bg", "relative_intensity": null, "raman_active": true, "kinetic_energy": "F 98%"}, {"frequency_cm-1": 167, "symmetry": "Bu (⊥ b)", "relative_intensity": 6, "raman_active": false, "kinetic_energy": "F 85%"}, {"frequency_cm-1": 170, "symmetry": "Bg", "relative_intensity": null, "raman_active": true, "kinetic_energy": "F 90%", "motion": "shifts BF₄ groups"}, {"frequency_cm-1": 175, "symmetry": "Bg", "relative_intensity": null, "raman_active": true, "kinetic_energy": "F 99%", "motion": "turns BF₄ groups"}, {"frequency_cm-1": 180, "symmetry": "Ag", "relative_intensity": null, "raman_active": true, "kinetic_energy": "F 95%", "motion": "turns BF₄ groups"}, {"frequency_cm-1": 181, "symmetry": "Au (∥ b)", "relative_intensity": 0, "raman_active": false, "kinetic_energy": "F 57%, Co 42%"}, {"frequency_cm-1": 201, "symmetry": "Bu (⊥ b)", "relative_intensity": 6, "raman_active": false, "kinetic_energy": "F 56%, Co 40%", "motion": "stretches Co–F"}, {"frequency_cm-1": 206, "symmetry": "Au (∥ b)", "relative_intensity": 1, "raman_active": false, "kinetic_energy": "Co 56%, F 43%"}, {"frequency_cm-1": 231, "symmetry": "Au (∥ b)", "relative_intensity": 13, "raman_active": false, "kinetic_energy": "Co 64%, F 35%", "motion": "stretches Co–F"}, {"frequency_cm-1": 240, "symmetry": "Bu (⊥ b)", "relative_intensity": 8, "raman_active": false, "kinetic_energy": "Co 50%, F 49%", "motion": "stretches Co–F"}, {"frequency_cm-1": 255, "symmetry": "Ag", "relative_intensity": null, "raman_active": true, "kinetic_energy": "F 100%"}, {"frequency_cm-1": 343, "symmetry": "Ag", "relative_intensity": null, "raman_active": true, "kinetic_energy": "F 100%", "motion": "bends BF₄ groups"}, {"frequency_cm-1": 348, "symmetry": "Au (∥ b)", "relative_intensity": 0, "raman_active": false, "kinetic_energy": "F 100%", "motion": "bends BF₄ groups"}, {"frequency_cm-1": 379, "symmetry": "Ag", "relative_intensity": null, "raman_active": true, "kinetic_energy": "F 100%", "motion": "bends BF₄ groups"}, {"frequency_cm-1": 387, "symmetry": "Au (∥ b)", "relative_intensity": 5, "raman_active": false, "kinetic_energy": "F 80%, Co 20%", "motion": "bends BF₄ groups"}, {"frequency_cm-1": 418, "symmetry": "Au (∥ b)", "relative_intensity": 0, "raman_active": false, "kinetic_energy": "F 50%, Co 50%", "motion": "stretches Co–F"}, {"frequency_cm-1": 497, "symmetry": "Bg", "relative_intensity": null, "raman_active": true, "kinetic_energy": "F 99%", "motion": "stretches Co–F"}, {"frequency_cm-1": 520, "symmetry": "Bu (⊥ b)", "relative_intensity": 0, "raman_active": false, "kinetic_energy": "F 89%", "motion": "bends BF₄ groups"}, {"frequency_cm-1": 523, "symmetry": "Au (∥ b)", "relative_intensity": 0, "raman_active": false, "kinetic_energy": "F 90%", "motion": "bends BF₄ groups"}, {"frequency_cm-1": 523, "symmetry": "Ag", "relative_intensity": null, "raman_active": true, "kinetic_energy": "F 92%", "motion": "bends BF₄ groups"}, {"frequency_cm-1": 524, "symmetry": "Bg", "relative_intensity": null, "raman_active": true, "kinetic_energy": "F 93%", "motion": "bends BF₄ groups"}, {"frequency_cm-1": 539, "symmetry": "Bu (⊥ b)", "relative_intensity": 2, "raman_active": false, "kinetic_energy": "F 92%", "motion": "bends BF₄ groups"}, {"frequency_cm-1": 556, "symmetry": "Bu (⊥ b)", "relative_intensity": 32, "raman_active": false, "kinetic_energy": "F 77%, Co 23%", "motion": "stretches Co–F"}, {"frequency_cm-1": 560, "symmetry": "Bg", "relative_intensity": null, "raman_active": true, "kinetic_energy": "F 93%", "motion": "bends BF₄ groups"}, {"frequency_cm-1": 786, "symmetry": "Au (∥ b)", "relative_intensity": 0, "raman_active": false, "kinetic_energy": "F 100%", "motion": "stretches B–F symmetrically"}, {"frequency_cm-1": 789, "symmetry": "Ag", "relative_intensity": null, "raman_active": true, "kinetic_energy": "F 100%", "motion": "stretches B–F symmetrically"}, {"frequency_cm-1": 1018, "symmetry": "Ag", "relative_intensity": null, "raman_active": true, "kinetic_energy": "B 81%, F 19%", "motion": "stretches B–F antisymmetrically"}, {"frequency_cm-1": 1022, "symmetry": "Bg", "relative_intensity": null, "raman_active": true, "kinetic_energy": "B 81%, F 19%", "motion": "stretches B–F antisymmetrically"}, {"frequency_cm-1": 1022, "symmetry": "Bu (⊥ b)", "relative_intensity": 100, "raman_active": false, "kinetic_energy": "B 79%, F 20%", "motion": "stretches B–F antisymmetrically"}, {"frequency_cm-1": 1039, "symmetry": "Bu (⊥ b)", "relative_intensity": 75, "raman_active": false, "kinetic_energy": "B 80%, F 20%", "motion": "stretches B–F antisymmetrically"}, {"frequency_cm-1": 1044, "symmetry": "Au (∥ b)", "relative_intensity": 94, "raman_active": false, "kinetic_energy": "B 81%, F 19%", "motion": "stretches B–F antisymmetrically"}, {"frequency_cm-1": 1093, "symmetry": "Bg", "relative_intensity": null, "raman_active": true, "kinetic_energy": "B 79%, F 21%", "motion": "stretches B–F antisymmetrically"}]}, "ground_state": {"method": "r²SCAN+U", "program": "dft", "energy_above_hull_meV_per_atom": 0, "magnetic_order": "antiferromagnetic"}, "notes_on_the_results": {"notes": ["The second strongest line, at 1044 cm⁻¹, is 94% as strong as the strongest, so a small error could make them change places.", "The Born charges, as means over directions and each element's atoms, are 2.22 for Co, 2.44 for B and −0.93 for F. A line's dipole needn't follow from the mean Born charges, since their principal values run from −1.76 to −0.52 for F."]}, "run_times": {"this_property": ["r²SCAN+U finite-difference Γ-point phonons with their ground state (28 atoms, 32 k-points, spin-polarised): 85 min on 16 vCPUs (Intel Xeon).", "r²SCAN+U single point with Berry-phase polarisation, 22 runs (28 atoms, 48 k-points, spin-polarised): 9 to 91 s each on 16 vCPUs, summing to 21 min.", "HSE06 single point (28 atoms, 8 k-points, spin-polarised): 6.7 min on 16 vCPUs (Intel Xeon).", "HSE06 DFPT permittivity and Born charges with their ground state (28 atoms, 8 k-points, further k-points of its own for the field's response, spin-polarised): 99 s on 32 vCPUs (AMD EPYC).", "Together these used 31 vCPU-hours."]}}